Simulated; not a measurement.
{"formula": "AgCrTiS4", "space_group": "P2/m", "property": "orbital make-up of the electronic states", "method": {"name": "r²SCAN, with Löwdin's projections of the states", "program": "our DFT code", "known_error": "In our tests on 61 crystals, our DFT code and VASP agreed within 0.05 eV on a centre and 1 point on a share nine times in ten, but another choice of orbitals often changes a share by 10 to 60% of itself, and typically moves a centre by 0.1 eV, or by 0.3 for an early metal's d and 0.7 for a metal's p."}, "notes": ["Our DFT code projects the states on free atoms' orbitals, made orthogonal by Löwdin's method, and our own script averages over energy, so counts and shares are approximate.", "A shell's centre is the mean energy of the middle 80% of its filled states, over all its element's atoms, and its marks are the means around their 10% and 90% points. Its count includes its share of the bonds, so a formally empty shell has one too.", "The shares of the highest filled and the lowest empty state are means over any states that are degenerate with them. Those within 0.3 eV can differ, since a flatter band nearby can outweigh that state.", "The rest of the states lies in shells that aren't named, such as most elements' outer s, or in no orbital, as between the atoms. Most metals' empty p shells aren't projected on, so their neighbours' counts and shares take in part of that weight.", "The remaining notes are on the crystal's structure and ground state.", "r²SCAN can choose the wrong magnetic order, or give one to a crystal that really has none."], "caution": "The crystal's structure or ground state is in some doubt; see the notes after the results.", "structure": {"cell": {"a": 5.983, "b": 3.485, "c": 12.71, "beta": 90.47}, "sites": [["Ag", "1a", 0, 0, 0], ["Ag", "1h", 0.5, 0.5, 0.5], ["Cr", "2m", 0.013, 0, 0.7478], ["Ti", "2n", 0.4803, 0.5, 0.7528], ["S", "2m", 0.3282, 0, 0.3531], ["S", "2m", 0.3395, 0, 0.8642], ["S", "2n", 0.1575, 0.5, 0.1484], ["S", "2n", 0.1666, 0.5, 0.6387]], "relaxed_in": "r²SCAN", "starting_structure": "a calculated one from the Materials Project"}, "values": {"filled_shells": {"Ag 4d": {"electrons_per_atom": 9.8, "centre_eV": -3.47, "lower_mark_eV": -4.8, "upper_mark_eV": -1.7}, "Cr 3d": {"electrons_per_atom": 4.7, "centre_eV": -2.33, "lower_mark_eV": -5.6, "upper_mark_eV": -0.8}, "Ti 3d": {"electrons_per_atom": 2.6, "centre_eV": -3.22, "lower_mark_eV": null, "upper_mark_eV": -1.1}, "S 3p": {"electrons_per_atom": 4.7, "centre_eV": -3.17, "lower_mark_eV": -5.2, "upper_mark_eV": -0.9}}, "shares_within_0.3_eV_of_the_valence_band_top_percent": {"S 3p": 68, "Ag 4d": 14, "Cr 3d": 8, "Ti 3d": 7, "the rest": 3}, "shares_within_0.3_eV_of_the_conduction_band_bottom_percent": {"Ti 3d": 73, "S 3p": 16, "Cr 3d": 3, "Ag 4d": 2, "the rest": 6}, "shares_of_the_highest_filled_state_percent": {"S 3p": 66, "Ag 4d": 19, "Ti 3d": 8, "Cr 3d": 2, "the rest": 4}, "shares_of_the_lowest_empty_state_percent": {"Ti 3d": 79, "S 3p": 11, "Cr 3d": 5, "the rest": 6}}, "ground_state": {"method": "r²SCAN", "program": "our DFT code", "energy_above_hull_meV_per_atom": 14, "magnetic_order": "antiferromagnetic"}, "notes_on_the_results": {"notes": ["Part of Ti 3d lies far down, among the s bands, which pull its lower mark down to −8.1 eV, so that isn't given as a value.", "Energies are from the valence-band top, and states are counted down to −12 eV, or −17 for Cr 3d, Ti 3d and S 3p. A shell may have gaps between its marks, so its centre is a mean and needn't be a level. Weight in a distant band can pull a mark far out, and the centre too.", "The remaining notes are on the crystal's structure and ground state.", "Another structure of this formula, one from the Materials Project in space group I2_12_12_1, lies 10 meV per atom below the crystal.", "Without a U, the gap in r²SCAN of a compound with moments on an open d shell can be several times too narrow."]}, "run_times": {"this_property": ["Our DFT code, r²SCAN single point with density of states (28 atoms, 81 k-points, 400-point k-mesh for the density of states, spin-polarised): 1.7 min on 16 vCPUs (AMD EPYC)."]}}